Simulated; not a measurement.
{"formula": "FeO", "space_group": "C2/c", "property": "lattice thermal conductivity", "of": {"temperature_K": 600}, "method": {"name": "the phonons' Boltzmann equation with three-phonon, four-phonon and isotope scattering but none by spins, and wave-like tunnelling between branches, on forces from r²SCAN+U", "program": "The DFT code, phono3py 4.13 and FourPhonon 1.3, with our own scripts for the force constants", "known_error": "In our test of r²SCAN near 300 K on 7 crystals with such strongly damped phonons, it was typically a factor of 1.4 from the measured value, and mostly too low. None of those was a metal or a magnet, or held hydrogen."}, "notes": ["The conductivity is a mean over directions, for the perfect lattice as it is at 0 K, whether or not that survives to this temperature.", "The force constants were fitted to the forces in 140 randomly displaced supercells, with Born charges found by perturbation theory with PBEsol+U, on the crystal as relaxed in that, with a U of 3.5 eV on Fe.", "The forces are those of the antiferromagnetic state that was calculated, at 0 K. Heat that the spins carry is left out, and so is their scattering of phonons. That scattering would lower the lattice's part, above all where the spins are disordered. In our test at 300 K, MnF₂, MnO and MnTe, and NiO and Fe₂O₃ with a U, came out at 0.7 to 1.4 times their measured conductivities, but Cr₂O₃ at 3.4 times.", "The strongest bonds set the cubic forces' share, which says little of a loosely held atom.", "The carriers' medians are weighted by the heat that each mode carries, and that of the free path needn't be the product of the other two. These medians follow whichever modes still carry the heat, so more scattering can raise them.", "Branches are counted from the lowest at each wavevector.", "The phonons' mesh has 4,114 wavevectors, and a listed mode's share of the heat is that of all its equivalent wavevectors together. The modes nearest Γ also stand for the longer waves that the mesh misses, so their shares, and those of the lowest frequencies, depend on the mesh.", "Tunnelling between branches is in the conductivity, and is left out of the shares of the heat and of the medians.", "The grains' walls are taken to scatter every phonon. The values by axis within one grain have the bulk crystal's tunnelling.", "The heat capacity and the diffusivity too are the vibrations' alone.", "Wavevectors q are in the reciprocal axes of the conventional cell.", "The remaining notes are on the crystal's structure and ground state.", "In our tests on oxides, the gap in r²SCAN with a U missed measured ones by 0.5 eV on average, and was about as often too wide as too narrow.", "r²SCAN+U can choose the wrong magnetic order, or give one to a crystal that really has none.", "With a U, an order of the d orbitals can distort a crystal far more than it really does."], "caution": "Some of these results are doubtful; see the notes after them.", "structure": {"cell": {"a": 5.416, "b": 3.06, "c": 5.362, "beta": 112.07}, "sites": [["Fe", "4c", 0.25, 0.25, 0], ["O", "4e", 0, 0.2037, 0.25]], "relaxed_in": "r²SCAN+U (U = 2.5 eV on Fe)", "starting_structure": "a calculated one from the Materials Project"}, "values": {"conductivity_W_per_m_K": 4.6, "conductivity_by_axis_W_per_m_K": {"a": 4.5, "b": 5.0, "c": 4.0}, "principal_conductivities_W_per_m_K": [3.8, 5.0, 5.1], "isotopically_pure_conductivity_W_per_m_K": 4.6, "conductivity_in_100_nm_grains_W_per_m_K": 3.8, "conductivity_by_axis_within_one_100_nm_grain_W_per_m_K": {"a": 3.6, "b": 4.4, "c": 3.2}, "frequency_below_which_heat_is_carried_in_100_nm_grains_cm-1": {"50%": 118, "90%": 265}, "percent_of_heat_by_the_lowest_three_branches_in_100_nm_grains": 66, "lattice_thermal_diffusivity_mm2_per_s": 1.2, "isochoric_heat_capacity_MJ_per_m3_K": 3.84, "heat_carriers": {"median_free_path_nm": 7.2, "median_speed_km_per_s": 3.0, "median_lifetime_ps": 2.0, "percent_of_heat_capacity_that_carries_half_the_heat": 1.7}, "frequency_below_which_heat_is_carried_cm-1": {"50%": 97, "90%": 241}, "percent_of_heat_by_frequency_cm-1": {"0 to 50": 25, "50 to 100": 27, "100 to 150": 17, "150 to 200": 15, "200 to 250": 7, "250 to 300": 3, "300 to 350": 1, "over 350": 5}, "percent_of_heat_by_branch": {"1": 26, "2": 23, "3": 23, "4": 8, "5": 8, "6": 3, "7 to 12": 8}, "modes_that_carry_the_most_heat": [{"branch": 3, "at": "q = (1/11, 0, 0)", "equivalent_wavevectors": 2, "frequency_cm-1": 41, "speed_km_per_s": 6.8, "lifetime_ps": 32, "percent_of_heat": 3.0}, {"branch": 3, "at": "q = (0, 0, 1/11)", "equivalent_wavevectors": 2, "frequency_cm-1": 39, "speed_km_per_s": 6.5, "lifetime_ps": 34, "percent_of_heat": 2.9}, {"branch": 2, "at": "q = (1/11, 0, −1/11)", "equivalent_wavevectors": 2, "frequency_cm-1": 20, "speed_km_per_s": 2.9, "lifetime_ps": 99, "percent_of_heat": 1.8}, {"branch": 3, "at": "q = (1/11, 1/17, −1/11)", "equivalent_wavevectors": 4, "frequency_cm-1": 58, "speed_km_per_s": 6.2, "lifetime_ps": 12, "percent_of_heat": 1.7}, {"branch": 2, "at": "q = (0, 1/17, 1/11)", "equivalent_wavevectors": 4, "frequency_cm-1": 31, "speed_km_per_s": 3.5, "lifetime_ps": 35, "percent_of_heat": 1.7}, {"branch": 3, "at": "q = (0, 1/17, 0)", "equivalent_wavevectors": 2, "frequency_cm-1": 46, "speed_km_per_s": 7.2, "lifetime_ps": 14, "percent_of_heat": 1.7}, {"branch": 2, "at": "q = (1/11, 1/17, 0)", "equivalent_wavevectors": 4, "frequency_cm-1": 31, "speed_km_per_s": 3.6, "lifetime_ps": 32, "percent_of_heat": 1.5}, {"branch": 1, "at": "q = (1/11, 0, −1/11)", "equivalent_wavevectors": 2, "frequency_cm-1": 19, "speed_km_per_s": 2.8, "lifetime_ps": 93, "percent_of_heat": 1.5}], "heat_capacity_weighted_anharmonic_linewidth_percent_of_frequency": 8.0, "cubic_forces_at_classical_thermal_displacements_percent_of_harmonic": 29, "four_phonon_percent_of_heat_carrying_phonons_scattering": 14, "tunnelling_percent_of_conductivity": 11}, "ground_state": {"method": "r²SCAN+U", "program": "dft", "energy_above_hull_meV_per_atom": 10, "magnetic_order": "antiferromagnetic"}, "notes_on_the_results": {"notes": ["The direction of the lowest principal value lies 19° from c.", "The conductivity would be 15% higher without four-phonon scattering, and 1% lower in the relaxation-time approximation.", "Our own correction for the longest sound waves, which phono3py's mesh samples poorly, gives 8% of the conductivity.", "Tunnelling isn't calculated again for the mean values without four-phonon scattering, with one isotope of each element and in grains, but is held at 0.50 W/(m K).", "By the fitted force constants, the lowest optical mode at Γ is 148 cm⁻¹, moving the atoms mostly along b, with 97% of its kinetic energy on Fe; and the lowest mode of the waves that double the cell, at q = (0, 0, 1/2), is 97 cm⁻¹, with 85% of its kinetic energy on Fe and 15% on O.", "At 600 K its phonons are strongly damped. Heat then also shifts their frequencies, which is left out, and can change the value by a third or more.", "A separate calculation of its harmonic spectrum, by frozen waves, found no imaginary mode at its own wavevectors.", "The remaining notes are on the crystal's structure and ground state.", "The crystal's relaxation began in space group C2/m with 4 atoms in the primitive cell, and didn't keep that symmetry.", "The lowest calculated mixture of competing phases rests on the fitted energy of Fe, with which that metal's compounds are usually off by 0.1 eV for each of its atoms, and seldom by over 0.3. Alloys and other metal-rich compounds of Fe are left out in r²SCAN+U, and one of them might lower the mixture."]}, "run_times": {"this_property": ["Drawing of randomly displaced supercells: 1 s on 4 vCPUs (AMD EPYC).", "r²SCAN+U single point, 124 runs (spin-polarised): from 16 s (24 atoms, 3×3×3 k-mesh) to 2.4 min (40 atoms, 24 k-points) on 16 vCPUs (AMD EPYC), summing to 87 min.", "r²SCAN+U single point, 20 runs (24 atoms, spin-polarised): from 43 s to 91 s (both of those: 18 k-points) on 4 vCPUs (AMD EPYC), summing to 22 min.", "PBEsol+U single point, 4 runs (8 atoms, spin-polarised): from 5 s (60 k-points, light settings) to 9 s (120 k-points) on 4 vCPUs (AMD EPYC), summing to 28 s.", "PBEsol+U search for the lowest filling of the orbitals, 2 runs (8 atoms, 45 k-points, spin-polarised, light settings): 4 to 6 s each on 4 vCPUs (AMD EPYC).", "PBEsol+U relaxation, 2 runs (8 atoms, spin-polarised): 11 s (120 k-points, 8 steps) and 22 s (490 k-points, 2 steps) on 16 vCPUs (AMD EPYC).", "PBEsol+U single point with band energies (8 atoms, 490 k-points, bands at 217 k-points, spin-polarised): 12 s on 16 vCPUs (AMD EPYC).", "PBEsol+U single point with band energies, 2 runs (8 atoms, 490 k-points, spin-polarised): 16 s (bands at 16 k-points) and 16 s (bands at 11 k-points) on 4 vCPUs (AMD EPYC).", "PBEsol+U DFPT permittivity and Born charges with their ground state (8 atoms, 180 k-points, 720-point k-mesh for the field's response in a reduced basis, 1,200-point k-mesh for the sum of the electric susceptibility, spin-polarised): 2.4 min on 16 vCPUs (AMD EPYC).", "phono3py and FourPhonon, phonon Boltzmann transport with three-phonon scattering and randomly sampled four-phonon processes, after a fit of force constants to given forces (4 atoms, 4,114 three-phonon q-points): 7.3 min on 16 vCPUs (AMD EPYC).", "Together these used 27 vCPU-hours."]}}